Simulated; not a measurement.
{"formula": "BaMg2Ti2O7", "space_group": "Imm2", "property": "surface energy and band edges", "of": {"face": "(0 1 0)", "termination": "half a plane of BaO, with TiO2 at 1.99 Å beneath it as cut"}, "method": {"name": "r²SCAN on a slab, with HSE06 for the band edges that are marked so", "program": "dft", "known_error": "In our tests on ten faces, ionisation energies were on average 0.4 eV off in HSE06 and 0.8 in r²SCAN, and up to 1.1 and 1.7 too low (MgO), and seven faces' affinities 0.3 and 0.4 eV off on average, and up to 0.9 and 1.2; the surface energy is untested."}, "notes": ["The band edges are the crystal's own, and leave out the face's states in the gap.", "The cut leaves half of one plane on each side, and a face that ends in a whole plane can have very different values.", "The cut breaks 36.3 Ba–O (2.81 to 2.97 Å) and 6.0 Ti–O (1.94 Å) bonds per nm², for the two new faces together.", "The slab is bare and stoichiometric. A learned potential (PET-OMat) chose its cut and starting positions, from which r²SCAN relaxed it, with its middle held. A reconstruction may have been missed.", "The remaining notes are on the crystal's structure and ground state.", "The gap in r²SCAN is typically 20 to 30% too narrow, by our tests."], "structure": {"cell": {"a": 3.991, "b": 16.661, "c": 4.143}, "sites": [["Ba", "2a", 0, 0, 0], ["Mg", "4d", 0, 0.25, 0.4732], ["Ti", "4d", 0, 0.3839, 0.0185], ["O", "2b", 0, 0.5, 0.9703], ["O", "4d", 0, 0.1206, 0.473], ["O", "4d", 0, 0.2671, 0.9686], ["O", "4d", 0, 0.3793, 0.4537]], "relaxed_in": "r²SCAN", "starting_structure": "a calculated one from the Alexandria database", "slab": {"atoms": 72, "thickness_A": 25.0, "surface_cell": {"a": 3.99, "b": 8.29, "gamma": 90.0}}}, "values": {"surface_energy_J_per_m2": 1.41, "ionisation_energy_eV": 4.59, "electron_affinity_eV": 1.9, "ionisation_energy_hse06_eV": 5.29, "electron_affinity_hse06_eV": 1.45, "gap_at_face_eV": 2.28, "filled_surface_states_above_valence_top_eV": 0.4, "tensile_surface_stress_averaged_over_directions_N_per_m": -0.1, "outer_atoms_move_out_from_slab_middle_A": {"Ba": -0.29, "O": -0.09}}, "ground_state": {"method": "r²SCAN", "program": "dft", "energy_above_hull_meV_per_atom": 28, "magnetic_order": "none"}, "notes_on_the_results": {"notes": ["Another cut of this face gives 1.22 J/m², as the mean of its two sides.", "Another cut of this face gives 1.29 J/m², as the mean of its two sides."]}, "run_times": {"this_property": ["The learned potential PET-OMat, first guess at the structure, which DFT may not use (12 atoms): 13 s on 4 vCPUs (AMD EPYC).", "The learned potential PET-OMat, screening and relaxations of candidate slabs, 4 runs (at most 128 atoms): from 79 s (1 face) to 9.5 min (14 faces) on 16 vCPUs, summing to 14 min.", "r²SCAN relaxation in a fixed cell, 12 runs (cell with vacuum): from 10 s (24 atoms, 20 k-points, 6 steps) to 66 s (72 atoms, 4 k-points, 6 steps) on 16 vCPUs, summing to 6.0 min.", "r²SCAN single point, 17 runs (cell with vacuum): from 11 s (36 atoms, 30 k-points) to 2.9 min (120 atoms, 9 k-points) on 16 vCPUs, summing to 14 min.", "r²SCAN single point, 11 runs: from 9 s (24 atoms, 12 k-points, cell with vacuum) to 66 s (48 atoms, 8 k-points, cell with vacuum) on 4 vCPUs, summing to 6.3 min.", "r²SCAN single point with band energies, 6 runs (cell with vacuum): from 30 s (36 atoms, 30 k-points, bands at 39 k-points) to 6.6 min (120 atoms, 9 k-points, bands at 20 k-points) on 16 vCPUs, summing to 17 min.", "r²SCAN single point with band energies (12 atoms, 64 k-points, bands at 1 k-point): 12 s on 4 vCPUs (Intel Xeon).", "HSE06 single point with band energies (12 atoms, 64 k-points, bands at 2 k-points): 11 s on 16 vCPUs (AMD EPYC).", "HSE06 single point, 6 runs (cell with vacuum): from 16 s (24 atoms, 12 k-points) to 3.5 min (72 atoms, 4 k-points) on 16 vCPUs, summing to 8.6 min.", "Together these used 16 vCPU-hours.", "These runs were for 7 cuts of its faces together."]}}